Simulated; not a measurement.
{"formula": "MgO", "crystal": "MgO", "space_group": "Fm-3m", "property": "how much a point defect lowers the lattice thermal conductivity", "of": {"defect": "Be on Mg's site", "site": "4a (0, 0, 0)", "charge": 0, "unpaired_electrons": 0, "guest's_distance_from_that_site_in_r²SCAN_Å": 0.56, "masses_amu": {"Be": 9.0, "Mg": 24.3}, "1e20_per_cm3_as_percent_of_the_atoms": 0.092}, "series": ["Defects on Mg's site in MgO, at a charge of 0, as scatterers of heat", "Be on Mg's site in MgO, at each charge, as a scatterer of heat", "Be on Mg's site in different crystals, at a charge of 0, as a scatterer of heat"], "method": {"programs": "VASP 6.6.1 for the forces, phono3py 4.13 for three-phonon scattering and the Boltzmann equation, FourPhonon 1.3 for four-phonon scattering, and our own scripts for the sum over the three lowest branches, isotope scattering (by Tamura's formula), relaxations, force constants and T-matrix", "steps": ["The defect's spin and starting structure were taken from a separate search of ours in VASP, among several structures. By that search's energies in r²SCAN, set against HSE06's band edges, this is its stable charge for Fermi levels from 0.96 to 6.54 eV above the valence-band top, in a gap of 6.54 eV.", "It was relaxed in r²SCAN in supercells of 64 and 216 sites, and from r²SCAN's structure in HSE06 and in PBEsol in 64, each at that method's own lattice constants. Since one k-point can distort a defect in the small supercell, r²SCAN relaxed it there with 4 symmetric ones, and the force that one alone then leaves was taken out of the other two methods' relaxations. Its distances and stretching constants are given for the large supercell in r²SCAN, and for the small one in the other two.", "In each of those, force constants were calculated for the guest and its first neighbours, and for any far-moved or spin-bearing atoms and their neighbours, by moves of ±0.02 Å, with symmetry used for equivalent atoms. In r²SCAN's small supercell that was done for the nearest 19 atoms, out to about the second neighbours, and every method takes the outer ones' part from there. HSE06 and PBEsol take the change from the small supercell to the large one from r²SCAN. Further out, to about 8 Å, the change in the force constants comes from the defect's strain and the pure crystal's third-order constants.", "Each phonon's rate of scattering is the T-matrix's, which holds to all orders for one defect in an endless crystal (after Mingo and others, 2010). It's averaged over the defect's orientations, multiplied by the concentration, and added to the phonon's other rates. A rate that is given for a frequency is a weighted mean over the phonons within about 12% of it, each scaled to it as the fourth power (or within about 20% and as the square, for the pure crystal's). So near a sharp resonance it can be far from the rate at that very frequency. Mass and bonds interfere, so their separate parts don't add up to the whole. A resonance here is a frequency at which one scattering channel's phase shift rises through an odd multiple of π/2, where that channel scatters as strongly as it can. It may be sharp or very broad, and is counted only if the shift goes on by at least 0.1π before it falls back. The shifts are found with the crystal's spectrum smoothed over about 0.2% of its highest frequency, so a resonance that needs a sharper feature of that spectrum, such as a flat band's edge, isn't counted. In 200 tests on coarser grids of frequencies and wavevectors, 96% gave the same result within 3%. In the others the lowest resonance moved by up to 60%, or was found on only one grid.", "The pure crystal was relaxed in each method, at 0 K and with no thermal expansion. HSE06's was relaxed in r²SCAN with the hybrid's change in the forces and stress added, as found in a supercell of 64 atoms.", "Its harmonic force constants come from moving each atom by ±0.02 Å, in r²SCAN in a supercell of 216 atoms. HSE06's and PBEsol's are those, plus the method's own difference from r²SCAN in 64 atoms. Each supercell has one k-point, away from Γ, and a cutoff of 420 eV. The dipoles' long-range part has VASP's Born charges in PBEsol, and the electronic permittivity in r²SCAN from our DFT code. It's multiplied by 1.01 in HSE06 and 0.92 in PBEsol, as fitted to their distant force constants.", "Its third- and fourth-order constants were fitted to the forces in small, randomly shaken supercells, in r²SCAN and in PBEsol. HSE06 has no fit of its own. It takes r²SCAN's, with the third order multiplied by 0.98, the ratio of the two methods' cubic forces in one shaken supercell.", "The conductivity is the lattice's alone, with three-phonon, four-phonon and natural isotope scattering, and is a mean over directions unless one is named. Relaxation times were summed over a mesh of 29,791 wavevectors, except in the three lowest branches, which our own script summed over 6,000 distinct ones that crowd towards Γ. There the three- and four-phonon rates are interpolated, with the three-phonon ones near Γ calculated on meshes two and four times as fine. For longer waves than were calculated, both are taken to fall as the square of the frequency. What the full solution of the Boltzmann equation adds to the relaxation times' result was taken from a mesh of 9,261 wavevectors, and the tunnelling between branches was added."], "known_error": "This method missed our pass mark against measurements at 300 K. For 11 impurities that give few free carriers, r²SCAN's added thermal resistivity is typically off by a factor of 1.6, either way, where the mark was 1.5. The worst three are off by 2.5 to 3, and the conductivity itself typically by 22%. Of 21 pairs of their samples that differ clearly, 15 are in the right order. A twelfth impurity gave no result. No oxide is in that check. The change in the force constants is cut off beyond the nearest atoms, in every method alike. Against r²SCAN's own forces for a frozen sound wave, on ten dopants, that put the bonds' part of the scattering off by about 10% in the middle of the acoustic band, and by a typical factor of 1.5 (2.7 at worst) at the lowest frequencies tested, either way. Against published calculations of 12 defects, r²SCAN's added resistivity is within 40% for nine. For three shallow dopants it's about two to four times smaller than theirs, which we haven't explained."}, "results": {"r²SCAN": {"mean_conductivity_at_300_K_W_per_m_K": {"pure": 50.4, "1e17 per cm³": 50.3, "1e18 per cm³": 50.2, "1e19 per cm³": 48.9, "1e20 per cm³": 40.4, "1e21 per cm³": 21.9}, "defects_per_cm3_that_lower_it_by": {"a tenth": 4.1e+19, "half": 6.5e+20}, "with_1e20_defects_per_cm3": {"fall_at_300_K_percent": 20, "added_thermal_resistivity_at_300_K_m_K_per_kW": 4.9, "conductivity_at_300_K_with_part_of_the_scattering_W_per_m_K": {"the change of mass alone": 47.9, "the change of the bonds alone": 40.4}, "other_conductivities_W_per_m_K": {"at 200 K": {"pure": 81.8, "with_defects": 60.3}, "at 400 K": {"pure": 36.0, "with_defects": 30.6}, "at 600 K": {"pure": 22.3, "with_defects": 20.1}, "with boundaries that limit free paths to 20 nm, at 300 K": {"pure": 19.7, "with_defects": 16.8}, "with boundaries that limit free paths to 100 nm, at 300 K": {"pure": 32.9, "with_defects": 26.3}, "with boundaries that limit free paths to 1000 nm, at 300 K": {"pure": 44.2, "with_defects": 34.8}}, "below_which_half_of_the_heat_is_carried_by_relaxation_times_at_300_K": {"frequency_THz": {"pure": 6.9}, "free_path_nm": {"pure": 33}}, "mean_scattering_rates_of_phonons_at_300_K_per_ns": {"2 THz": {"by_the_defects": 0.45, "by_their_mass_alone": 0.034, "by_their_bonds_alone": 0.48, "in_the_pure_crystal": 55}, "3 THz": {"by_the_defects": 2.3, "by_their_mass_alone": 0.17, "by_their_bonds_alone": 3.0, "in_the_pure_crystal": 140}, "4 THz": {"by_the_defects": 7.7, "by_their_mass_alone": 0.53, "by_their_bonds_alone": 17, "in_the_pure_crystal": 300}, "6 THz": {"by_the_defects": 71, "by_their_mass_alone": 2.6, "by_their_bonds_alone": 160, "in_the_pure_crystal": 330}, "8 THz": {"by_the_defects": 98, "by_their_mass_alone": 9.8, "by_their_bonds_alone": 86, "in_the_pure_crystal": 370}, "12 THz": {"by_the_defects": 120, "by_their_mass_alone": 17, "by_their_bonds_alone": 120, "in_the_pure_crystal": 540}}}, "lowest_resonance": {"frequency_THz": 7.2}, "the_guest's_neighbours": [{"to": "3 O", "distance_Å": 1.67, "stretching_constant_eV_per_Å2": 3.4}, {"to": "3 O", "distance_Å": 2.53, "stretching_constant_eV_per_Å2": -2.6}], "Mg's_neighbours_in_the_pure_crystal": [{"to": "6 O", "distance_Å": 2.1, "stretching_constant_eV_per_Å2": 1.4}], "principal_stiffnesses_against_moving_that_atom_alone_eV_per_Å2": {"Be": [7.6, 11.7, 11.7], "Mg in the pure crystal": [12.3, 12.3, 12.3]}}, "HSE06": {"mean_conductivity_at_300_K_W_per_m_K": {"pure": 51.2, "1e17 per cm³": 51.2, "1e18 per cm³": 51.1, "1e19 per cm³": 49.7, "1e20 per cm³": 41.0, "1e21 per cm³": 22.2}, "defects_per_cm3_that_lower_it_by": {"a tenth": 4e+19, "half": 6.4e+20}, "with_1e20_defects_per_cm3": {"fall_at_300_K_percent": 20, "added_thermal_resistivity_at_300_K_m_K_per_kW": 4.9, "conductivity_at_300_K_with_part_of_the_scattering_W_per_m_K": {"the change of mass alone": 48.7, "the change of the bonds alone": 40.8}, "other_conductivities_W_per_m_K": {"at 200 K": {"pure": 83.3, "with_defects": 61.2}, "at 400 K": {"pure": 36.7, "with_defects": 31.0}, "at 600 K": {"pure": 22.6, "with_defects": 20.4}, "with boundaries that limit free paths to 20 nm, at 300 K": {"pure": 19.8, "with_defects": 16.9}, "with boundaries that limit free paths to 100 nm, at 300 K": {"pure": 33.2, "with_defects": 26.4}, "with boundaries that limit free paths to 1000 nm, at 300 K": {"pure": 44.8, "with_defects": 35.1}}, "below_which_half_of_the_heat_is_carried_by_relaxation_times_at_300_K": {"frequency_THz": {"pure": 6.8}, "free_path_nm": {"pure": 34}}, "mean_scattering_rates_of_phonons_at_300_K_per_ns": {"2 THz": {"by_the_defects": 0.51, "by_their_mass_alone": 0.034, "by_their_bonds_alone": 0.54, "in_the_pure_crystal": 53}, "3 THz": {"by_the_defects": 2.5, "by_their_mass_alone": 0.17, "by_their_bonds_alone": 3.2, "in_the_pure_crystal": 130}, "4 THz": {"by_the_defects": 8.1, "by_their_mass_alone": 0.54, "by_their_bonds_alone": 16, "in_the_pure_crystal": 290}, "6 THz": {"by_the_defects": 72, "by_their_mass_alone": 2.7, "by_their_bonds_alone": 160, "in_the_pure_crystal": 330}, "8 THz": {"by_the_defects": 100, "by_their_mass_alone": 10, "by_their_bonds_alone": 91, "in_the_pure_crystal": 370}, "12 THz": {"by_the_defects": 130, "by_their_mass_alone": 17, "by_their_bonds_alone": 130, "in_the_pure_crystal": 540}}}, "lowest_resonance": {"frequency_THz": 14}, "the_guest's_neighbours": [{"to": "3 O", "distance_Å": 1.66, "stretching_constant_eV_per_Å2": 4.1}, {"to": "3 O", "distance_Å": 2.56, "stretching_constant_eV_per_Å2": -2.7}], "Mg's_neighbours_in_the_pure_crystal": [{"to": "6 O", "distance_Å": 2.1, "stretching_constant_eV_per_Å2": 1.3}], "principal_stiffnesses_against_moving_that_atom_alone_eV_per_Å2": {"Be": [7.9, 12.7, 12.7], "Mg in the pure crystal": [12.3, 12.3, 12.3]}}, "PBEsol": {"mean_conductivity_at_300_K_W_per_m_K": {"pure": 50.5, "1e17 per cm³": 50.5, "1e18 per cm³": 50.4, "1e19 per cm³": 49.0, "1e20 per cm³": 39.8, "1e21 per cm³": 20.4}, "defects_per_cm3_that_lower_it_by": {"a tenth": 3.7e+19, "half": 5.4e+20}, "with_1e20_defects_per_cm3": {"fall_at_300_K_percent": 21, "added_thermal_resistivity_at_300_K_m_K_per_kW": 5.4, "conductivity_at_300_K_with_part_of_the_scattering_W_per_m_K": {"the change of mass alone": 47.9, "the change of the bonds alone": 40.4}, "other_conductivities_W_per_m_K": {"at 200 K": {"pure": 81.1, "with_defects": 57.9}, "at 400 K": {"pure": 36.2, "with_defects": 30.3}, "at 600 K": {"pure": 22.3, "with_defects": 20.0}, "with boundaries that limit free paths to 20 nm, at 300 K": {"pure": 20.0, "with_defects": 17.0}, "with boundaries that limit free paths to 100 nm, at 300 K": {"pure": 33.5, "with_defects": 26.4}, "with boundaries that limit free paths to 1000 nm, at 300 K": {"pure": 44.8, "with_defects": 34.6}}, "below_which_half_of_the_heat_is_carried_by_relaxation_times_at_300_K": {"frequency_THz": {"pure": 6.9}, "free_path_nm": {"pure": 30}}, "mean_scattering_rates_of_phonons_at_300_K_per_ns": {"2 THz": {"by_the_defects": 0.72, "by_their_mass_alone": 0.037, "by_their_bonds_alone": 0.79, "in_the_pure_crystal": 55}, "3 THz": {"by_the_defects": 3.9, "by_their_mass_alone": 0.19, "by_their_bonds_alone": 5.4, "in_the_pure_crystal": 150}, "4 THz": {"by_the_defects": 14, "by_their_mass_alone": 0.58, "by_their_bonds_alone": 39, "in_the_pure_crystal": 290}, "6 THz": {"by_the_defects": 120, "by_their_mass_alone": 2.9, "by_their_bonds_alone": 140, "in_the_pure_crystal": 310}, "8 THz": {"by_the_defects": 90, "by_their_mass_alone": 11, "by_their_bonds_alone": 80, "in_the_pure_crystal": 350}, "12 THz": {"by_the_defects": 120, "by_their_mass_alone": 15, "by_their_bonds_alone": 120, "in_the_pure_crystal": 550}}}, "lowest_resonance": {"frequency_THz": 6.5}, "the_guest's_neighbours": [{"to": "3 O", "distance_Å": 1.69, "stretching_constant_eV_per_Å2": 3.1}, {"to": "3 O", "distance_Å": 2.5, "stretching_constant_eV_per_Å2": -2.7}], "Mg's_neighbours_in_the_pure_crystal": [{"to": "6 O", "distance_Å": 2.1, "stretching_constant_eV_per_Å2": 1.3}], "principal_stiffnesses_against_moving_that_atom_alone_eV_per_Å2": {"Be": [6.8, 10.5, 10.5], "Mg in the pure crystal": [11.8, 11.8, 11.8]}}}, "agreement": "At 300 K, 1e20 of these defects per cm³ lower the mean conductivity by 20% in r²SCAN, 20% in HSE06 and 21% in PBEsol. So the methods agree closely on the added resistivity, whose largest value is 1.10 times the smallest. Beside that of the Mg that it replaces, the guest's mean stiffness is 16% lower in r²SCAN, 9% lower in HSE06 and 21% lower in PBEsol. In every method the change of the bonds alone scatters more than that of mass. The lowest resonance is at 7.2 THz in r²SCAN, 14 THz in HSE06 and 6.5 THz in PBEsol.", "structure": {"host": {"cell_in_Å": {"r²SCAN": {"a": 4.193}, "HSE06": {"a": 4.197}, "PBEsol": {"a": 4.208}}, "sites_in_r²SCAN": [["Mg", "4a", 0.0, 0.0, 0.0], ["O", "4b", 0.5, 0.5, 0.5]], "starting_structure": "a measured one from the Crystallography Open Database"}, "the_guest's_place_in_r²SCAN_as_fractions_of_the_cell": [0.077, 0.077, 0.077], "nearby_atoms_in_r²SCAN_in_Å_from_the_guest_with_x_along_a_and_y_in_the_plane_of_a_and_b": [["Be", 0.0, 0.0, 0.0], ["O", -0.29, -0.29, 1.62], ["O", -0.29, 1.62, -0.29], ["O", 1.62, -0.29, -0.29], ["O", -2.49, -0.32, -0.32], ["O", -0.32, -2.49, -0.32], ["O", -0.32, -0.32, -2.49], ["Mg", 1.81, 1.81, -0.33], ["Mg", 1.81, -0.33, 1.81], ["Mg", -0.33, 1.81, 1.81], ["Mg", -0.32, 1.72, -2.42], ["Mg", -0.32, -2.42, 1.72], ["Mg", 1.72, -2.42, -0.32], ["Mg", 1.72, -0.32, -2.42], ["Mg", -2.42, 1.72, -0.32], ["Mg", -2.42, -0.32, 1.72], ["O", 1.78, 1.78, 1.78]]}, "notes": {"on all the methods": ["These values are for this defect alone, spread at random, with no clusters or precipitates. The higher concentrations may be far more than the crystal can dissolve.", "In r²SCAN the guest has moved 0.6 Å off the site of the Mg that it replaces, so it isn't a plain substitution.", "Spin–orbit coupling is left out.", "In r²SCAN, the added resistivity at 1e20 per cm³ changes by 0.77% without the finest mesh of wavevectors, by relaxation times, and by 3.1% if the second neighbours' own force constants come from the strain alone.", "The pure crystal's own force constants and scattering rates were calculated once beforehand, in 138 core-hours, which the runs below leave out."]}, "run_times": ["r²SCAN relaxation in VASP, 2 runs (64 to 216 atoms): 439 to 1,281 s each on 32 vCPUs (AMD EPYC).", "r²SCAN relaxation in VASP (64 atoms): 40 s on 16 vCPUs (Intel Xeon).", "r²SCAN force constants in VASP (64 atoms): 973 s on 16 vCPUs (AMD EPYC).", "the change in the force constants, and the supercell's stability, 4 runs: 1 to 2 s each on 4 vCPUs (AMD EPYC, Intel Xeon).", "r²SCAN force constants in VASP, 2 runs (216 atoms): 1,369 to 1,696 s each on 32 vCPUs (AMD EPYC).", "the T-matrix, and the Boltzmann equation in phono3py, 3 runs: 370 to 460 s each on 16 vCPUs (AMD EPYC).", "the scattering's phase shifts, for any resonances, 3 runs: 67 to 98 s each on 16 vCPUs (AMD EPYC).", "HSE06 relaxation in VASP (64 atoms): 255 s on 16 vCPUs (AMD EPYC).", "HSE06 force constants in VASP (64 atoms): 1,490 s on 16 vCPUs (AMD EPYC).", "PBEsol relaxation in VASP (64 atoms): 60 s on 16 vCPUs (Intel Xeon).", "PBEsol force constants in VASP (64 atoms): 182 s on 16 vCPUs (AMD EPYC)."]}